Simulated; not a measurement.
{"formula": "Cs2RbMn3Cl9", "space_group": "R-3m", "property": "altermagnetism and spin splitting", "method": {"name": "r²SCAN+U+rVV10 (U = 1.7 eV on Mn)", "program": "dft", "known_error": "Its classing of a given order agreed with a second analysis for all 137 antiferromagnets in our tests, so it is as sure as the calculated order and structure."}, "notes": ["In the calculated order, spins are opposed in all of the Mn1–Mn2 pairs at 3.12 Å. An element's sites are numbered as they come in the structure. The real crystal's pattern can be another.", "The remaining notes are on the crystal's structure and ground state.", "In our tests on five chlorides and bromides, the gap in r²SCAN with a U was up to 1.5 eV too narrow.", "r²SCAN+U+rVV10 can choose the wrong magnetic order, or give one to a crystal that really has none."], "structure": {"cell": {"a": 7.182, "c": 27.098}, "sites": [["Cs", "6c", 0, 0, 0.22], ["Rb", "3a", 0, 0, 0], ["Mn", "3b", 0, 0, 0.5], ["Mn", "6c", 0, 0, 0.3849], ["Cl", "9e", 0.5, 0, 0], ["Cl", "18h", 0.1612, 0.8388, 0.5572]], "relaxed_in": "r²SCAN+U+rVV10 (U = 1.7 eV on Mn)", "starting_structure": "a calculated one, made by putting other elements into a structure from the Materials Project or the Crystallography Open Database and relaxing it with the learned potential PET-OMat"}, "values": {"is_altermagnet": false, "largest_spin_moment_within_a_sphere_μB": 4.47}, "ground_state": {"method": "r²SCAN+U+rVV10", "program": "dft", "energy_above_hull_meV_per_atom": 2, "magnetic_order": "antiferromagnetic"}, "notes_on_the_results": {"notes": ["It isn't an altermagnet, since a translation takes one spin's atoms to the other's, which makes the two spins' bands the same at every k-point. None of the orders that were searched is one."]}}